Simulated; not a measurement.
{"formula": "YbFe2", "space_group": "Fd-3m", "property": "optical response and colour of a metal", "method": {"name": "r²SCAN", "program": "dft", "known_error": "In our tests on 21 metals, its reflectance near 633 nm missed the measured one by 4 percentage points in the median, but by 19 to 28 in copper, TiN and AuAl₂, and in an earlier test by 38 in VN."}, "notes": ["The spectrum is that of independent particles, without local fields or spin–orbit coupling. The free electrons' damping isn't calculated, but taken as 0.1 eV. The transitions between bands are smeared by 0.1 eV, and their lifetimes, which would smooth peaks and dips, are left out.", "A reflectance is a flat surface's at normal incidence, and the colour is that of its mirror reflection in daylight. They and ε are means over polarisations. The film is free-standing and has that mean ε, and the sunlight is AM1.5G. The sphere is far smaller than the wavelength, and a value for a range is a mean over photon energy. The dip is the lowest clear local minimum from 390 to 750 nm, and its place is only rough.", "The lowest plasmon is taken as the first energy at which ε₁ rises through zero with an ε₂ under 2, or under 5 if that zero is sharp. The strongest peak of energy loss can lie far higher. Over 8 eV ε₁ often grazes zero, so the plasmon can be many eV wide, and another zero could have counted. Its energy hasn't been tested against measurement.", "The remaining notes are on the crystal's structure and ground state.", "A real form can lie above another if it is made at high pressure or temperature. DFT can also misrank two forms, as r²SCAN puts rutile above anatase, and hcp Co above bcc.", "r²SCAN binds trivalent Yb too weakly, by about 0.6 eV for each Yb atom beyond its usual error, and divalent YbCl₂ by 0.4, in our tests against measurement. It also puts Yb's filled 4f levels too high, which narrows the gap of a compound of divalent Yb or closes it. r²SCAN puts the magnetic metals Cr, Fe and Co too low in energy beside many of their compounds, so one that has been made can seem unstable, most of all where that element is among its competing phases.", "r²SCAN can give a metal moments that are too large, or that the real one lacks, and can choose the wrong order."], "caution": "Some of these results are doubtful; see the notes after them.", "values": {"unscreened_plasma_energy_of_free_electrons_eV": 1.92, "lowest_plasmon_eV": 10.25, "interband_onset_eV": null, "reflectance_percent": {"450 nm": 54, "550 nm": 59, "633 nm": 56, "650 nm": 56}, "permittivity_at_633_nm": {"ε1": -1.1, "ε2": 21}, "dip_in_reflectance": {"wavelength_nm": 650, "reflectance_percent": 56}, "interband_ε2": {"0.5 eV": 104, "0.75 eV": 63, "1 eV": 45, "1.25 eV": 35, "1.5 eV": 27, "2 eV": 22, "3 eV": 12, "5 eV": 5.5}, "plasmonic_quality_−ε1/ε2_at_633_nm": 0.05, "colour_CIELAB": {"L*": 81, "a*": -4, "b*": 4, "C*": 5}, "sunlight_absorbed_by_an_opaque_piece_percent": 38, "daylight_through_a_10_nm_film_percent": 21, "width_of_hyperbolic_range_eV": null, "absorption_of_a_small_sphere_in_water_um2_per_um3": {"400 to 700 nm": 17, "700 to 1350 nm": 4.8}, "mean_interband_ε2_from_800_to_2500_nm": 50}, "structure": {"origin_choice": 2, "cell": {"a": 7.363}, "sites": [["Yb", "8a", 0.125, 0.125, 0.125], ["Fe", "16d", 0.5, 0.5, 0.5]], "relaxed_in": "r²SCAN", "starting_structure": "a calculated one from the Materials Project"}, "ground_state": {"method": "r²SCAN", "program": "dft", "energy_above_hull_meV_per_atom": 166, "magnetic_order": "antiferromagnetic"}, "notes_on_the_results": {"notes": ["With the transitions between bands, the lowest plasmon lies at 10.25 eV, where the mean ε₁ rises through zero and ε₂, with the free electrons' part, is 2.0.", "The mean ε₂ of the transitions between bands is already over 1 at 0.3 eV, the lowest energy that is looked at, so no onset is given. A clear window, in which it stays under 1 just above the plasmon, is looked for only where the plasmon lies under 5 eV.", "At 633 nm, by axis, ε is −3.4 + 20i at 45° from c, −3.4 + 20i at 45° from b and 3.7 + 23i along a. Depending on the polarisation, the reflectance runs from 54 to 57%, a contrast of 4 points by the unrounded values.", "The absorption of a small sphere of it in water has no strong, clear peak between 0.5 and 5 eV, but rises to 98 μm² per μm³ by 5 eV. The sphere's plasmon needs ε₁ near −3.5 and a small ε₂.", "From 0.3 eV, the lowest energy that is looked at, to 0.59 eV, ε₁ is negative for one polarisation and positive for another, and that is the widest of several such stretches. But to count as hyperbolic it has to be larger in size than ε₂ in both, and no such range is 0.05 eV wide. Within that stretch it comes nearest at 0.35 eV, where ε is −10 + 165i at 45° from b and 8.8 + 133i along a.", "These are the figures of the magnetic order that is given, and can change much with that order. The plasma energy and colour can be far off if the moments are false. Correlation, which makes the electrons of a narrow f band heavier, is left out, so the real plasma energies are probably lower. Its magnetic order, with its orbitals, has less symmetry than the structure, and so adds to any difference between polarisations. Domains, or warmth, would average that part out. r²SCAN misplaces the f levels of Yb, so the transitions from or to them are unreliable.", "The order of its spins splits polarisations that the structure makes alike, so its contrast between polarisations and any hyperbolic range may owe something to that order, and aren't given as values.", "The remaining notes are on the crystal's structure and ground state.", "Another structure of this formula, one from the Materials Project in space group P6_3/mmc, lies 39 meV per atom below the crystal.", "In its magnetic order, a distortion strains the crystal by up to 1.1% and shifts atoms by up to 0.09 Å, which is averaged out in the structure that is given.", "Spin–orbit coupling takes the ground state's density of states at the Fermi level from 1.00 to 1.42 per eV per atom. So large a change may come from a sharp peak, and is then unreliable."]}, "run_times": {"this_property": ["r²SCAN single point with independent-particle optics (12 atoms, 512 k-points, 120 empty bands, spin-polarised): 24 min on 16 vCPUs (AMD EPYC)."]}}